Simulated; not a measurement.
{"formula": "Ti6ZnIn", "space_group": "Pm-3", "property": "orbital make-up of the electronic states", "method": {"name": "r²SCAN, with Löwdin's projections of the states", "program": "our DFT code", "known_error": "In our tests on 61 crystals, our DFT code and VASP agreed within 0.05 eV on a centre and 1 point on a share nine times in ten, but another choice of orbitals often changes a share by 10 to 60% of itself, and typically moves a centre by 0.1 eV, or by 0.3 for an early metal's d and 0.7 for a metal's p."}, "notes": ["Our DFT code projects the states on free atoms' orbitals, made orthogonal by Löwdin's method, and our own script averages over energy, so counts and shares are approximate.", "A shell's centre is the mean energy of the middle 80% of its filled states, over all its element's atoms, and its marks are the means around their 10% and 90% points. Its count includes its share of the bonds, so a formally empty shell has one too.", "In our tests against measurement (in arXiv:1505.05245 and arXiv:2007.11150), r²SCAN put the d states of Zn and Cd 1.6 to 3.2 eV too high.", "Energies are from the Fermi level, and states are counted down to −17 eV. A shell may have gaps between its marks, so its centre is a mean and needn't be a level. Weight in a distant band can pull a mark far out, and the centre too.", "Densities of states are of both spins, and are converged to about 5%, except beside narrow peaks and in dips. Those at the Fermi level are averaged over about 0.1 eV, so beside a steep edge they take in its tail.", "The rest of the states lies in shells that aren't named, such as most elements' outer s, or in no orbital, as between the atoms. Most metals' empty p shells aren't projected on, so their neighbours' counts and shares take in part of that weight.", "These states are calculated without spin–orbit coupling, which would split In 5p."], "caution": "The crystal's structure or ground state is in some doubt; see the notes after the results.", "structure": {"cell": {"a": 5.148}, "sites": [["Ti", "6f", 0.2447, 0, 0.5], ["Zn", "1a", 0, 0, 0], ["In", "1b", 0.5, 0.5, 0.5]], "relaxed_in": "r²SCAN", "starting_structure": "a calculated one from the Open Quantum Materials Database"}, "values": {"filled_shells": {"Ti 3d": {"electrons_per_atom": 3.0, "centre_eV": -1.19, "lower_mark_eV": -3.1, "upper_mark_eV": -0.3}, "Zn 3d": {"electrons_per_atom": 9.9, "centre_eV": -7.04, "lower_mark_eV": -7.1, "upper_mark_eV": -7.0}, "In 5s": {"electrons_per_atom": 1.2, "centre_eV": -6.59, "lower_mark_eV": -7.6, "upper_mark_eV": -3.9}, "In 5p": {"electrons_per_atom": 2.9, "centre_eV": -2.58, "lower_mark_eV": -4.2, "upper_mark_eV": -1.0}}, "states_at_the_fermi_level_per_eV_per_atom": 0.55, "mean_states_per_eV_per_atom_in_ranges_from_the_fermi_level": {"−1.5 to 0 eV": 1.24, "−0.3 to 0 eV": 0.9, "0 to 0.3 eV": 1.11, "0 to 1.5 eV": 1.05}, "shares_at_the_fermi_level_percent": {"Ti 3d": 84, "In 5p": 4, "the rest": 11}, "states_at_the_fermi_level_per_eV_per_atom_of_its_element": {"Ti 3d": 0.62, "Zn 3d": 0.015, "In 5s": 0.018, "In 5p": 0.18}}, "ground_state": {"method": "r²SCAN", "program": "our DFT code", "energy_above_hull_meV_per_atom": 28, "magnetic_order": "antiferromagnetic"}, "notes_on_the_results": {"notes": ["Within 1.5 eV of the Fermi level the density of states, per eV and atom and averaged over about 0.1 eV, is highest (1.77) at +0.55 eV. It stays above half of that from +0.12 to +0.93 eV. Within 1.5 eV of the Fermi level it is lowest (0.42) at +1.10 eV.", "The remaining notes are on the crystal's structure and ground state.", "Only some starts reach its moments, and DFT often gives such a metal moments that the real one lacks, so this one's may not be real.", "In its magnetic order, a distortion strains the crystal by up to 0.2%, which is averaged out in the structure that is given."]}, "run_times": {"this_property": ["Our DFT code, r²SCAN single point with density of states (16 atoms, 175 k-points, 1,053-point k-mesh for the density of states, spin-polarised): 83 s on 16 vCPUs (AMD EPYC)."]}}